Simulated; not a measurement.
{"formula": "CrFe2GaN", "space_group": "C2/m", "property": "magnetic ground state among collinear orders", "method": {"name": "r²SCAN", "program": "dft", "known_error": "On metals of V to Ni other than oxides and halides in our tests, it told rightly whether a magnet has a net moment or is an antiferromagnet in 82 of 96, made strong magnets' net moments 14% too large on average, and gave moments to 13 of 22 that have no magnetic order. Its competing phases and elements may have used any of our builds. Put on one zero, their energies agreed within 0.13 meV per atom in nine of ten, but about one magnetic run in fifty ended in another state."}, "notes": ["The moments are spins alone, and a site's is that within a sphere whose radius is about 0.4 of its atom's shortest bond.", "Plain r²SCAN's moments in the antiferromagnetic metals that we tested were about right where the measured ones are large, but 1 to 2 μB too high where those are about 2 μB or less. Plain r²SCAN also gives moments, small or large, to many metals that have no magnetic order."], "caution": "Some of these results are doubtful; see the notes after them.", "values": {"magnetic_order": "antiferromagnetic", "kind_of_order_is_decided_in_this_method": true, "net_moment_μB_per_formula_unit": 0.0, "site_moments_μB": {"Cr": [2.25, -2.25], "Fe": [2.4, -2.4]}, "list_of_orders": [{"order": "the ground state's order (spins opposed in half of the Fe–Fe pairs at 2.72 Å, half of the Cr–Fe pairs at 2.75 Å, all of the bridged Fe–Fe pairs at 3.84 Å and all of the Cr–Cr pairs at 3.95 Å)", "energy_meV_per_magnetic_atom": -82}, {"order": "Cr opposed to Fe (spins opposed in none of the Fe–Fe pairs at 2.72 Å, all of the Cr–Fe pairs at 2.75 Å, none of the bridged Fe–Fe pairs at 3.84 Å and none of the Cr–Cr pairs at 3.95 Å)", "energy_meV_per_magnetic_atom": -76}, {"order": "spins opposed in none of the Fe–Fe pairs at 2.72 Å, half of the Cr–Fe pairs at 2.75 Å, none of the bridged Fe–Fe pairs at 3.84 Å and all of the Cr–Cr pairs at 3.95 Å", "energy_meV_per_magnetic_atom": -49}, {"order": "parallel spins", "energy_meV_per_magnetic_atom": 0}]}, "structure": {"cell": {"a": 5.575, "b": 5.281, "c": 3.946, "beta": 91.73}, "sites": [["Cr", "2a", 0, 0, 0], ["Fe", "4f", 0.25, 0.25, 0.5], ["Ga", "2b", 0, 0.5, 0], ["N", "2c", 0, 0, 0.5]], "relaxed_in": "r²SCAN", "starting_structure": "a calculated one from the Alexandria database"}, "ground_state": {"method": "r²SCAN", "program": "dft", "energy_above_hull_meV_per_atom": 257}, "notes_on_the_results": {"notes": ["By their coarse meshes of k-points, the list's energies can be several meV off.", "The crystal's relaxation began in space group P4/mmm with 5 atoms in the primitive cell, and didn't keep that symmetry.", "Spins are parallel out to 2.72 Å, and opposed in all of the Cr–Fe pairs at 2.78 Å and in all of the Fe–Fe pairs at 2.79 Å. The pairs that N bridges at over 140° are Fe–N–Fe at 3.84 Å (180°), all opposed; and Cr–N–Cr at 3.95 Å (180°), all opposed.", "This is the lowest state found from 22 collinear starts. The list's distances and energies, per Cr or Fe atom, are from rougher runs with fewer k-points, on one structure from earlier in the search, far from the final one. With the two compared states relaxed and with the full k-points, this state lies 83 meV per Cr or Fe atom below parallel spins. The list leaves out further states, from −33 up."]}}